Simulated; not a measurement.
{"formula": "MgAlO(PO4)", "space_group": "P2_1/c", "property": "large polarons", "method": {"name": "r²SCAN, by Fröhlich's model and Feynman's solution of it, from the band masses, the Born charges and the vibrations at Γ", "program": "dft", "known_error": "In our tests on six simple semiconductors and halides, the electrons' coupling lay within 20% of the value that follows from measurements in five (listed by Devreese, arXiv:cond-mat/0004497) and was half of it in CuCl (whose measured phonon we took from memory), and holes, edges of d or f bands and compounds of Pb, Bi or Po weren't tested."}, "notes": ["Masses are in electron masses, at the polar phonons' energy from each band edge, and α is the Fröhlich coupling. The model leaves out short-range forces, which can trap a carrier whatever its α.", "Here k is in the reciprocal vectors of the cell that is given.", "The remaining notes are on the crystal's structure and ground state.", "The gap in r²SCAN is typically 20 to 30% too narrow, by our tests."], "values": {"electron_frohlich_coupling": 2.14, "electron_polaron_binding_meV": 177, "electron_polaron_mass_m_e": 0.75, "hole_frohlich_coupling": 7.85, "hole_polaron_binding_meV": null, "hole_polaron_mass_m_e": null, "mean_longitudinal_polar_phonon_meV": 81}, "structure": {"cell": {"a": 7.111, "b": 10.342, "c": 5.454, "beta": 98.51}, "sites": [["Mg", "4e", 0.0154, 0.1421, 0.1162], ["Al", "4e", 0.36, 0.1747, 0.5573], ["P", "4e", 0.2188, 0.5983, 0.9327], ["O", "4e", 0.0857, 0.6846, 0.0599], ["O", "4e", 0.1107, 0.5457, 0.688], ["O", "4e", 0.2688, 0.2191, 0.2554], ["O", "4e", 0.2853, 0.015, 0.6069], ["O", "4e", 0.3914, 0.6768, 0.8819]], "relaxed_in": "r²SCAN", "starting_structure": "a calculated one from the Materials Project"}, "ground_state": {"method": "r²SCAN", "program": "dft", "energy_above_hull_meV_per_atom": 0, "magnetic_order": "none"}, "notes_on_the_results": {"notes": ["ε∞ is 2.40 and ε₀ is 5.18, and 1/ε∞ − 1/ε₀, as a mean over directions, is 0.224. The longitudinal polar modes that screen most lie between 43 and 149 meV. One mean stands for them only roughly.", "Electrons, at Γ: the conductivity mass is 0.50, and α uses ⟨√m⟩² = 0.50. Summed over the polar modes, α is 2.14, and with a mean phonon of 81 meV the length √(ħ/2mω) is 9.8 Å. The polaron is bound by 177 meV, and its mass is 0.75.", "Holes, at the zone-boundary point k = (0.5, 0, 0): the conductivity mass is 5.2, and α uses ⟨√m⟩² = 6.8, over 2 bands. Summed over the polar modes, α is 7.85, and with a mean phonon of 81 meV the length √(ħ/2mω) is 2.6 Å. The polaron is bound by 767 meV, and its mass is 940. With the band's anisotropy, the coupling is taken to add to the polaron's mass as α = 10.97 would in a round band. The bands' mixing, which is left out, would make the polaron heavier. By direction and band, the masses run from about 1.9 to 76 or more, so one mass stands for them only roughly. The polaron's binding and mass count as no value, since so strongly coupled a carrier may well trap itself and hop, which a large polaron's model doesn't describe."]}, "run_times": {"this_property": ["r²SCAN DFPT Γ-point phonons, permittivity and Born charges with their ground state (32 atoms, 36 k-points, further k-points of its own for the field's response): 1.7 min on 16 vCPUs (AMD EPYC).", "r²SCAN single point with band energies, 2 runs (32 atoms, 36 k-points, bands at 105 k-points): 25 to 26 s each on 16 vCPUs (AMD EPYC).", "Together these used 40 vCPU-minutes."]}}